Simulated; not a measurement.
{"formula": "Ta3ZnC2", "space_group": "P6_3/mmc", "property": "relaxed structure and formation energy", "method": {"name": "r²SCAN", "program": "dft", "known_error": "On alloys and other crystals with few anions or none in our tests, it missed measured formation enthalpies by 0.05 eV per atom and volumes by 1.5% on average. Its competing phases and elements may have used any of our builds. Put on one zero, their energies agreed within 0.13 meV per atom in nine of ten, but about one magnetic run in fifty ended in another state."}, "notes": ["A learned potential took the relaxation's first steps, and DFT finished it. No distortion of lower symmetry was looked for, except any that an order of spins or orbitals brings, so the crystal may be unstable against one.", "The values with spin–orbit coupling rest on a further run, with no atom moved. All the others leave it out.", "The hull is built from a list of measured and predicted phases of these elements, in the same method. Most of those were relaxed by a learned potential and then loosely by DFT, which in a few left the potential's cell as it was.", "In our tests the cohesive energies of 22 transition metals missed by 0.4 eV per atom on average, and a compound carries its elements' errors in proportion.", "The states at the Fermi level are averaged over about 0.1 eV.", "A label such as Ta1 counts that element's sites, in the structure's order.", "The formation energy is relative to bcc Ta, hcp Zn and graphite.", "Our list of phases has no other structure of this formula, so none was compared."], "values": {"formation_energy_eV_per_atom": -0.524, "energy_above_hull_meV_per_atom": 68, "cohesive_energy_eV_per_atom": 7.29, "band_gap_eV": 0.0, "states_at_fermi_level_per_eV_per_atom": 0.38, "unenhanced_sommerfeld_coefficient_mJ_per_K2_per_mol_of_atoms": 0.89, "density_g_per_cm3": 13.23, "volume_Å3_per_atom": 13.22, "magnetic_order": "none", "formation_energy_with_spin_orbit_eV_per_atom": -0.524, "band_gap_with_spin_orbit_eV": 0.0, "states_at_fermi_level_with_spin_orbit_per_eV_per_atom": 0.39, "dimensions_of_bonding": 3, "is_polar": false, "nearest_neighbours_Å": {"Ta–C": 2.15, "Ta–Zn": 2.83}, "neighbours": {"Ta1": "6 C at 2.24 Å and 12 Ta (6 at 3.07 and 6 at 3.14 Å) [TaC₆ octahedron]", "Ta2": "3 C at 2.15 Å, 3 Zn at 2.83 Å and 9 Ta (3 at 3.07 and 6 at 3.14 Å)", "Zn": "6 Ta at 2.83 Å and 6 Zn at 3.14 Å [anticuboctahedron]", "C": "6 Ta (3 at 2.15 and 3 at 2.24 Å) [CTa₆ octahedron]"}, "lowest_mixture_of_other_formulas": [{"formula": "Ta4C3", "space_group": "R-3m", "share_of_atoms": 0.7, "formation_energy_eV_per_atom": -0.715, "structure_is_from": "our own calculations"}, {"formula": "Ta3Zn3C", "space_group": "Fd-3m", "share_of_atoms": 0.233, "formation_energy_eV_per_atom": -0.394, "structure_is_from": "Alexandria"}, {"formula": "Zn", "share_of_atoms": 0.067}], "energy_above_that_mixture_meV_per_atom": 68}, "structure": {"cell": {"a": 3.138, "c": 18.611}, "sites": [["Ta", "2a", 0, 0, 0], ["Ta", "4f", "1/3", "2/3", 0.1334], ["Zn", "2b", 0, 0, 0.25], ["C", "4f", "1/3", "2/3", 0.5712]], "relaxed_in": "r²SCAN", "before_relaxation": {"source": "a calculated one from the Open Quantum Materials Database", "space_group": "P6_3/mmc", "cell": {"a": 3.152, "c": 18.724}, "sites": [["Ta", "2a", 0, 0, 0], ["Ta", "4f", "1/3", "2/3", 0.133], ["Zn", "2b", 0, 0, 0.25], ["C", "4f", "1/3", "2/3", 0.5711]]}}, "notes_on_the_results": {"notes": ["Through its 6 C, Ta1 shares edges with 12 Ta, and corners with 6 Ta (Ta–C–Ta 176°). Through its 3 C, Ta2 shares edges with 3 Ta, and corners with 9 Ta (Ta–C–Ta 94 to 176°). That count leaves out Zn.", "No lower state came from starting with parallel or opposed spins."]}, "run_times": {"relaxation_and_ground_state": ["The learned potential PET-MAD, first guess at the structure, which DFT may not use (12 atoms): 12 s on 4 vCPUs (AMD EPYC).", "r²SCAN single point, 10 runs (12 atoms): from 8 s (242 k-points, light settings) to 18 s (242 k-points, spin-polarised, light settings) on 4 vCPUs, summing to 2.2 min.", "r²SCAN single point, 2 runs (24 atoms, 144 k-points, spin-polarised, light settings): 16 to 20 s each on 16 vCPUs (AMD EPYC).", "r²SCAN relaxation, 2 runs (12 atoms): 9 s (768 k-points, 5 steps) and 12 s (288 k-points, 7 steps) on 16 vCPUs (AMD EPYC).", "r²SCAN single point with band energies (12 atoms, 441 k-points, bands at 153 k-points): 7 s on 16 vCPUs (AMD EPYC).", "r²SCAN single point with density of states (12 atoms, 162 k-points, 1,296-point k-mesh for the density of states): 19 s on 4 vCPUs (AMD EPYC).", "r²SCAN+SOC single point with density of states (12 atoms, 162 k-points, 1,296-point k-mesh for the density of states): 17 s on 16 vCPUs (AMD EPYC).", "Together these used 32 vCPU-minutes."]}}